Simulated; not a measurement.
{"formula": "Zr6RuCu5", "space_group": "Cmmm", "property": "Bader charges", "method": {"name": "r²SCAN, with Bader's analysis of the density", "program": "our DFT code", "known_error": "In our tests on over 100 crystals, our DFT code's and VASP's mean charges of an element differed by 0.01 e in the median, and by about 0.3 e at most, in perchlorates, where our DFT code's match a calculation with all the electrons."}, "notes": ["Sites are numbered by element in the order of the structure's list, and are given only where an element's atoms differ by 0.05 e or more.", "A Bader charge is not an oxidation state: in a salt it's usually smaller, and in an alloy it also counts how the atoms share the space.", "Our own script averages the atoms' charges, and gives any maximum of the density on a bond between two like atoms of a non-metal or metalloid to those atoms.", "Electrons between the atoms, as in an electride, count as an atom's unless the density has a maximum there."], "caution": "The crystal's structure or ground state is in some doubt; see the notes after the results.", "values": {"mean_charges_e": {"Zr": 1.33, "Ru": -1.95, "Cu": -1.2}, "charges_of_unlike_sites_e": {"Cu1": -1.13, "Cu2": -1.14, "Cu3": -1.3}, "mean_basin_volumes_Å3": {"Zr": 15.2, "Ru": 24.0, "Cu": 18.5}}, "structure": {"cell": {"a": 4.607, "b": 13.782, "c": 6.549}, "sites": [["Zr", "4k", 0, 0, 0.2477], ["Zr", "8n", 0, 0.3342, 0.2495], ["Ru", "2b", 0.5, 0, 0], ["Cu", "2c", 0.5, 0, 0.5], ["Cu", "4i", 0, 0.1694, 0], ["Cu", "4j", 0, 0.1633, 0.5]], "relaxed_in": "r²SCAN", "starting_structure": "a calculated one from the Alexandria database"}, "ground_state": {"method": "r²SCAN", "program": "our DFT code", "energy_above_hull_meV_per_atom": 51, "magnetic_order": "ferrimagnetic", "kind_of_order_is_decided_in_this_method": false}, "notes_on_the_results": {"notes": ["The remaining notes are on the crystal's structure and ground state.", "The magnetic order is undecided, since the lowest states are too close to rank with confidence. DFT often gives a metal weak moments that the real one lacks, so this one's may not be real."]}, "run_times": {"this_property": ["Our DFT code, r²SCAN single point with Bader charges (12 atoms, 432 k-points, spin-polarised): 32 s on 16 vCPUs (AMD EPYC)."]}}